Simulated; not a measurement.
{"formula": "PbS", "space_group": "Fm-3m", "property": "a dopant's or impurity's charge states, levels and formation energy", "of": {"defect": "Na on Pb's site"}, "series": ["Guests on Pb's site in PbS (Fm-3m)", "Na on Pb's site in different crystals"], "results": {"r²SCAN+rVV10": {"method": {"name": "r²SCAN+rVV10 supercell at one k-point, searched from several starting structures in PBEsol, corrected for its size, and set against HSE06's band edges, with the energies of the states that are stable or nearly so from a larger supercell of 128 atoms at four k-points", "program": "VASP 6.6.1 for the supercells and the alignment of the band edges, and our DFT code for the host's permittivities, gap in HSE06 and competing phases, with our own scripts for the search, the relaxations and the size correction", "known_error": "As it's run here, 23 levels of single acceptors were 0.20 eV from measured ones on average, or 48% of their mean depth, and mostly too deep. It gave no value for 1 more, which may be the harder ones. For impurities of all sorts it missed our pass mark in Ge, since it lacked over a fifth of the levels and it often mistook the change from one guest to another: 29 levels were 24% of the gap off on average, and mostly too high. The tests of the method as it's run here weren't blind: the calculation, and our rules for which values count, were refined after results on those cases had been seen, though nothing was fitted to them. With earlier builds and no larger supercell, a blind test missed our pass mark on 15 acceptors, whose depths were 0.20 eV from measured ones on average (75% of the mean depth), and mostly too large. Formation energies were checked only for 8 interstitial 3d metals in Si, and were 0.43 eV (16%) from measured ones on average, and mostly too low.", "formation_energies": "They are VASP's, all raised by 0.01 eV, which is our DFT code's difference from it on single points at a charge of −1, each with its own elements. That is because VASP's PAW files here are lighter."}, "values": {"host_band_gap_in_HSE06_eV": 0.8, "stable_charges": [0, -1], "transition_levels": [{"charges": "0/-1", "rests_on": "a hydrogen-like model with r²SCAN's band mass", "above_valence_band_eV": 0.0, "below_conduction_band_eV": 0.8, "kind": "shallow acceptor"}], "formation_energy_with_fermi_level_at_valence_band_top_eV": {"0": -0.2, "-1": -0.2}, "formation_energy_with_fermi_level_in_mid_gap_eV": -0.6, "growth_for_these_energies": {"favours_the_defect": "most", "chemical_potentials_from_elements_at_0_K_eV": {"Na": -1.79, "Pb": -1.11}, "in_equilibrium_with": ["solid Na₂S₂ from the Materials Project"]}}, "bader_charges": {"method": "Bader's partition of r²SCAN+rVV10's density in our DFT code, on VASP's structures and spins, in units of e. They are usually much smaller than formal charges.", "by_the_cell's_charge": {"−1": {"guest": 0.86, "atom_that_it_replaces": 1.06, "nearest_neighbours": [{"element": "S", "count": 6, "mean_charge": -1.11, "in_the_perfect_crystal": -1.06}]}}}, "second_code": {"method": "Our DFT code repeated the stable states in r²SCAN+rVV10 as single points on VASP's structures and spins, with its own PAW files and its own energies of the elements. It then searched each for a lower electronic state, with the spin free and the atoms held. The structures, the band edges, any change in a larger supercell and any hydrogen-like estimate are taken from the first calculation, so those aren't checked.", "formation_energy_from_the_elements_in_mid_gap": {"VASP_eV": -1.29, "dft_eV": -1.28, "difference_as_percent": 0.5}, "search_by_charge": {"−1": "It found no state more than 0.05 eV lower."}}}, "HSE06": {"method": {"name": "HSE06 supercell at one k-point, with the atoms relaxed from where r²SCAN+rVV10 left them after a search in PBEsol, and corrected for its size, with r²SCAN+rVV10's changes of energy in a larger supercell of 128 atoms at four k-points", "program": "Our DFT code, after the semilocal runs in VASP 6.6.1, with our own scripts for the search, the relaxations and the size correction", "known_error": "As it's run here, 22 levels of single acceptors were 0.12 eV from measured ones on average, or 29% of their mean depth. It gave no value for 2 more, which may be the harder ones. For impurities of all sorts it missed our pass mark in Ge, since it lacked over a fifth of the levels and it often mistook the change from one guest to another: 30 levels were 24% of the gap off on average, and mostly too high. The tests of the method as it's run here weren't blind: the calculation, and our rules for which values count, were refined after results on those cases had been seen, though nothing was fitted to them."}, "values": {"host_band_gap_eV": 0.8, "stable_charges": [0, -1], "transition_levels": [{"charges": "0/-1", "rests_on": "a hydrogen-like model with r²SCAN's band mass", "above_valence_band_eV": 0.0, "below_conduction_band_eV": 0.8, "kind": "shallow acceptor"}]}}, "DD-RSH-CAM": {"method": {"name": "DD-RSH-CAM supercell at one k-point, with the atoms relaxed from where r²SCAN+rVV10 left them after a search in PBEsol, and corrected for its size, with r²SCAN+rVV10's changes of energy in a larger supercell of 128 atoms at four k-points", "program": "Our DFT code, after the semilocal runs in VASP 6.6.1, with our own scripts for the search, the relaxations and the size correction", "known_error": "As it's run here, 20 levels of single acceptors were 0.53 eV from measured ones on average, or 122% of their mean depth, and mostly too deep. We count that as a miss. It gave no value for 4 more, which may be the harder ones. For impurities of all sorts it missed our pass mark in Ge, since it lacked over a fifth of the levels and it often mistook the change from one guest to another: 30 levels were 23% of the gap off on average, and mostly too high. The tests of the method as it's run here weren't blind: the calculation, and our rules for which values count, were refined after results on those cases had been seen, though nothing was fitted to them."}, "values": {"host_band_gap_eV": 0.59, "stable_charges": [0, -1], "transition_levels": [{"charges": "0/-1", "rests_on": "a hydrogen-like model with r²SCAN's band mass", "above_valence_band_eV": 0.0, "below_conduction_band_eV": 0.59, "kind": "shallow acceptor"}]}}}, "agreement": "The functionals r²SCAN+rVV10, HSE06 and DD-RSH-CAM agree that this defect can turn negative (an acceptor level), and that it is stable at a charge of 0 and −1. A level counts here however deep it is, and needn't dope the crystal. The one level that can be compared is (0/−1): r²SCAN+rVV10, HSE06 and DD-RSH-CAM make it shallow by the same hydrogen-like model, and differ by under 1% of the gap. These results aren't independent: the hybrids start from r²SCAN+rVV10's structures and spins, or from each other's, and try no other charge, and r²SCAN+rVV10 takes HSE06's band edges.", "formation_energy_from_the_elements_in_mid_gap": {"about": "The guest comes from its element at 0 K, and any atom that it replaces returns to its own, so no compound limits their chemical potentials. The Fermi level is in the middle of HSE06's gap, and each method has its own lowest charge there. The elements have r²SCAN's structures and magnetic orders in each method, but for weak moments and moves worth under 0.05 eV, and any change that r²SCAN found in a larger supercell is added in each. Unless it's noted otherwise, the r²SCAN and rev-vdW-DF2 values are VASP's, shifted by our DFT code's difference from it on single points in r²SCAN. The HSE06 value comes from the same code and supercells as its levels, with no dispersion forces. The rev-vdW-DF2 value comes from single points in VASP on r²SCAN's structures and spins, at each charge within 0.5 eV of the lowest in r²SCAN. HSE06's and rev-vdW-DF2's formation energies haven't been checked against measurements.", "r²SCAN+rVV10": {"program": "VASP, shifted towards our DFT code", "charge": -1, "energy_eV": -1.28}, "HSE06": {"program": "our DFT code", "charge": -1, "energy_eV": -1.29, "by_charge_with_fermi_level_at_valence_band_top_eV": {"−1": -0.89}}, "rev-vdW-DF2": {"program": "VASP, shifted towards our DFT code", "charge": -1, "energy_eV": -1.19}, "agreement": {"on_the_sign": "they agree", "spread_eV": 0.1, "spread_as_percent_of_the_mean_size": 8}}, "explaining_quantities": {"about": "These are for the first supercell, and the charges that came out stable, except those whose energy is only an estimate. Each functional relaxes from the last one's structure, and stops once it's predicted to gain under 8 meV more (16 in r²SCAN, after its first step), so distances may be a few hundredths of an Å off its own minimum, or still the last one's. One k-point can split bonds that should be equal, by as much as 6% for a soft centre in a narrow gap, and so a splitting of that size doesn't show a real distortion. A guest's move off its site may be false too. Orbitals are Kohn–Sham ones at the supercell's one k-point, which misses the band edges, and count from that functional's own valence-band top with no correction for the cell's charge, so they aren't transition levels. The nearest atoms needn't all be bonded.", "host_band_edges_on_r²SCAN+rVV10's_structure_with_the_mean_potentials_aligned": {"r²SCAN+rVV10": {"valence_band_top_eV": 0.0, "conduction_band_bottom_eV": 0.6}, "HSE06": {"valence_band_top_eV": -0.15, "conduction_band_bottom_eV": 0.66}}, "host_static_permittivity_in_r²SCAN_principal_values": [217.1, 217.1, 217.1], "r²SCAN+rVV10": {"moments_and_shares": "within VASP's atomic spheres", "nearest_atoms_of_the_replaced_atom_Å": {"S": [2.97, 2.97, 2.97, 2.97, 2.97, 2.97]}, "by_charge": {"-1": {"nearest_atoms_Å": {"S": [2.95, 2.95, 2.95, 2.95, 2.96, 2.96]}, "guest_off_its_site_Å": 0.0, "largest_move_of_a_host_atom_Å": 0.06, "the_cell's_moment_μB": 0, "highest_filled_orbital": {"eV": -0.35, "percent_on_the_guest": 0}, "lowest_empty_orbital": {"eV": 0.95, "percent_on_the_guest": 0}}}}, "HSE06": {"moments_and_shares": "Hirshfeld's and Voronoi's, in our DFT code", "nearest_atoms_of_the_replaced_atom_Å": {"S": [2.97, 2.97, 2.97, 2.97, 2.97, 2.97]}, "by_charge": {"-1": {"nearest_atoms_Å": {"S": [2.98, 2.98, 2.98, 2.98, 2.99, 2.98]}, "guest_off_its_site_Å": 0.0, "largest_move_of_a_host_atom_Å": 0.06, "the_cell's_moment_μB": 0, "highest_filled_orbital": {"eV": -0.4, "percent_on_the_guest": 0}, "lowest_empty_orbital": {"eV": 1.18, "percent_on_the_guest": 0}}}}, "DD-RSH-CAM": {"moments_and_shares": "Hirshfeld's and Voronoi's, in our DFT code", "nearest_atoms_of_the_replaced_atom_Å": {"S": [2.97, 2.97, 2.97, 2.97, 2.97, 2.97]}, "by_charge": {"-1": {"nearest_atoms_Å": {"S": [2.97, 2.97, 2.97, 2.97, 2.98, 2.98]}, "guest_off_its_site_Å": 0.0, "largest_move_of_a_host_atom_Å": 0.06, "the_cell's_moment_μB": 0, "highest_filled_orbital": {"eV": -0.43, "percent_on_the_guest": 0}, "lowest_empty_orbital": {"eV": 0.99, "percent_on_the_guest": 0}}}}}, "structure": {"host": {"relaxed_in": "r²SCAN+rVV10", "relaxed_by": "our DFT code", "cell": {"a": 5.942}, "sites": [["Pb", "4a", 0, 0, 0], ["S", "4b", 0.5, 0.5, 0.5]], "starting_structure": "a measured one from the Crystallography Open Database"}, "defect_in_r²SCAN+rVV10": {"supercell_vectors_Å": [[8.913, 0.0, -8.913], [0.0, 8.913, -8.913], [8.913, 8.913, 0.0]], "the_16_nearest_atoms_from_the_guest_by_charge_Å": {"-1": [["S", 2.95, 0.0, 0.0], ["S", 0.0, 0.0, -2.95], ["S", -0.01, 0.0, 2.95], ["S", -2.95, 0.0, 0.0], ["S", 0.0, -2.96, 0.0], ["S", 0.0, 2.96, 0.0], ["Pb", 2.93, 0.0, -2.93], ["Pb", -2.94, 0.0, 2.93], ["Pb", -0.01, 2.94, 2.93], ["Pb", 2.93, -2.94, -0.01], ["Pb", 2.93, 2.94, -0.01], ["Pb", -0.01, -2.94, 2.93], ["Pb", 2.93, 0.0, 2.94], ["Pb", 0.0, 2.94, -2.94], ["Pb", -0.01, -2.94, -2.94], ["Pb", -2.94, 2.95, 0.0]]}}}, "notes": {"on all the methods": ["Charges from +1 to −1 were calculated, in a supercell of 54 atoms whose images lie 12.6 Å apart. There, at one mean-value k-point, away from Γ, VASP relaxed 14 defect structures with PBEsol, and then, with r²SCAN+rVV10, the best at each charge that the defect held. A relaxation stops, often at its first step in the second functional, once it is predicted to gain under 4 meV more in the first or 8 meV in the second (16 after its first step), and that gain is counted. One that runs out of steps may have up to 50 meV left. The size correction (after Kumagai and Oba) uses a static permittivity of over 200. Of the structures in PBEsol, 4 began from random distortions, at a charge of −1. Where PBEsol left other forms near the best there, the lowest few were relaxed in r²SCAN+rVV10 too. That stage found no clearly lower state that is counted.", "Only the nearest neighbours are listed, so longer bonds may be left out.", "Every value leaves out spin–orbit coupling, which in r²SCAN+rVV10 narrows the host's gap by 0.48 eV (82%).", "The host was relaxed with its symmetry kept. On a coarser k-mesh that both codes took, VASP's gap with the supercell's PAW files differs from our DFT code's in HSE06 by +0.011 eV (+1.4%), and in DD-RSH-CAM by +0.051 eV (+8.7%). The conduction-band bottom is set by our DFT code's gap, so depths below it from VASP's cells would change by as much against VASP's own.", "DD-RSH-CAM's share of exact exchange comes from the electronic permittivity in r²SCAN, and wasn't made self-consistent. Fitted to the screening in the random-phase approximation on r²SCAN's bands, its inverse range is 1.22 Å⁻¹.", "Spin–orbit coupling closes the host's gap in r²SCAN, or nearly does, and may invert its bands, so that gap's change may understate how far the edges move.", "The search can still miss a lower structure. In 91 settled defects of a random sample, twelve further random starting structures at each charge that they held lowered the least energy at some Fermi level by over 0.1 eV in 11, in r²SCAN's first supercell. The median of those falls was 0.4 eV (17% of the gap), and the largest 1.9 eV. Counting unstable charges too, 27 of 424 states fell by over 0.1 eV. This record's values include no such further random structures.", "To scale any error here, 0.1 eV is 12% of this crystal's gap in HSE06. The tests and other runs of ours that the methods' notes cite mostly used earlier builds of the programs."], "on r²SCAN+rVV10": ["Its formation energy is below zero at every Fermi level, so either the crystal takes up this defect in bulk, or a competing phase that would limit it isn't listed.", "Aligned by the mean electrostatic potential, HSE06's valence-band top lies 0.15 eV below r²SCAN+rVV10's, and its conduction-band bottom 0.06 eV above r²SCAN+rVV10's, whose gap is 0.60 eV with the supercell's settings. Unless it is said below, a deep level stays put while those edges move, so its depth changes by that edge's shift.", "With r²SCAN+rVV10, VASP also relaxed the states that are stable or nearly so in a larger supercell, of 128 atoms whose images lie 16.8 Å apart, and corrected them likewise. That changed their energies by +0.08 eV at −1. In that cell they and the perfect crystal were last relaxed with four k-points in place of one, which by itself changed their energies by up to 0.02 eV. The results include those changes, while the structures are the first cell's. Any other charge takes the change of the nearest one that was repeated. Counting from the valence-band top, the first cell alone gave (0/−1) shallow, under 0.01 eV from the valence-band top by a hydrogen-like model.", "The level (0/−1) is shallow: no deeper state of its hole was found by a search that began in PBEsol, and a hydrogen-like model with a calculated band mass of 0.16 free-electron masses binds it by under 0.01 eV.", "At a charge of −1, it has 6 S at 2.95 Å, where Pb had 6 S at 2.97 Å.", "With the Fermi level at the valence-band top, the formation energy is 1.15 eV at a charge of +1. By these runs that charge is never stable, and in a larger cell the defect may not keep it.", "The chemical potentials rest on energies at 0 K in r²SCAN+rVV10, by our DFT code, of the elements, the host and any competing phases, each relaxed within its symmetry and searched for lower magnetic states in small cells. Those phases were picked from lists of known and predicted crystals by earlier calculations and learned potentials' estimates, so one may have been missed. Unmeasured cells that seem to be only the host with a little of the guest weren't counted.", "The formation energy depends only on the difference between the two chemical potentials, and other pairs may give the same."], "on HSE06": ["Our DFT code then relaxed the perfect cell and three of the defect's structures in HSE06, on the same lattice but without dispersion forces. The perfect cell's atoms hardly moved. The valence-band top is the perfect cell's highest level, moved by HSE06's step from its k-point to the true top, and the gap of 0.8 eV is HSE06's by our DFT code.", "At each structure's end our DFT code searched for a lower electronic state, with the net spin free. The atoms were held in that search, so it can miss a state that is lower only once they have moved. For the states that count it found none more than 0.03 eV lower.", "With r²SCAN+rVV10, VASP also relaxed the states that are stable or nearly so in a larger supercell, of 128 atoms whose images lie 16.8 Å apart, and corrected them likewise. That changed their energies by +0.08 eV at −1. In that cell they and the perfect crystal were last relaxed with four k-points in place of one, which by itself changed their energies by up to 0.02 eV. HSE06 wasn't run in that cell, and its energies at those charges are given the same changes. Any other charge takes the change of the nearest one that was repeated.", "As the Fermi level rises through the gap, the defect's charge goes from 0 to −1. (0/−1) is shallow: no deeper state of its hole was found, and a hydrogen-like model with a calculated band mass of 0.16 free-electron masses binds it by under 0.01 eV. No positive state was found to be stable in the gap.", "Counting from the valence-band top, the study from r²SCAN+rVV10's energies, in the same gap, has (0/−1) shallow, under 0.01 eV from the valence-band top by a hydrogen-like model.", "At a charge of −1, it has 6 S at 2.98 Å, where Pb had 6 S at 2.97 Å.", "In HSE06 some of the charge is in a band at a charge of 0, so that state is left out.", "The defect's own relaxation in HSE06 gained 0.03 eV at +1 and 0.01 eV at −1.", "These further numbers aren't settled. A state at a charge of 0 isn't counted, since some of the charge is in a band. If it is counted, then by HSE06's own states, at +1, 0 and −1, (0/−1) lies 0.28 eV inside the valence band. The energy of so spread a hole depends on the cell. At its one k-point, the perfect crystal's highest filled level lies 0.40 eV below the valence-band top, and the hole gains up to 0.09 eV by exchange with itself.", "A shallow level's depth isn't the hybrid's own, since the model takes the mass and permittivity that the study in r²SCAN used."], "on DD-RSH-CAM": ["Our DFT code then relaxed the perfect cell and three of the defect's structures in DD-RSH-CAM, on the same lattice but without dispersion forces. The perfect cell's atoms hardly moved. The valence-band top is the perfect cell's highest level, moved by DD-RSH-CAM's step from its k-point to the true top, and the gap of 0.6 eV is DD-RSH-CAM's by our DFT code. DD-RSH-CAM's share of exact exchange falls from 100% at short range to 7% at long range, which is the inverse of the crystal's electronic permittivity, and is half way between at 0.4 Å.", "At each structure's end our DFT code searched for a lower electronic state, with the net spin free. The atoms were held in that search, so it can miss a state that is lower only once they have moved. For the states that count it found none more than 0.03 eV lower.", "With r²SCAN+rVV10, VASP also relaxed the states that are stable or nearly so in a larger supercell, of 128 atoms whose images lie 16.8 Å apart, and corrected them likewise. That changed their energies by +0.08 eV at −1. In that cell they and the perfect crystal were last relaxed with four k-points in place of one, which by itself changed their energies by up to 0.02 eV. DD-RSH-CAM wasn't run in that cell, and its energies at those charges are given the same changes. Any other charge takes the change of the nearest one that was repeated.", "As the Fermi level rises through the gap, the defect's charge goes from 0 to −1. (0/−1) is shallow: no deeper state of its hole was found, and a hydrogen-like model with a calculated band mass of 0.16 free-electron masses binds it by under 0.01 eV. No positive state was found to be stable in the gap.", "Counting from the valence-band top, the study from r²SCAN+rVV10's energies, in HSE06's gap of 0.8 eV, has (0/−1) shallow, under 0.01 eV from the valence-band top by a hydrogen-like model.", "At a charge of −1, it has 6 S at 2.97 Å, where Pb had 6 S at 2.97 Å.", "In DD-RSH-CAM some of the charge is in a band at a charge of 0, so that state is left out.", "The defect's own relaxation in DD-RSH-CAM gained 0.02 eV at +1 and 0.01 eV at −1.", "These further numbers aren't settled. A state at a charge of 0 isn't counted, since some of the charge is in a band. If it is counted, then by DD-RSH-CAM's own states, at +1, 0 and −1, (0/−1) lies 0.28 eV inside the valence band. The energy of so spread a hole depends on the cell. At its one k-point, the perfect crystal's highest filled level lies 0.43 eV below the valence-band top, and the hole gains up to 0.12 eV by exchange with itself.", "A shallow level's depth isn't the hybrid's own, since the model takes the mass and permittivity that the study in r²SCAN used."]}, "run_times": ["HSE06 single point, with a search for lower states, in our DFT code (54 atoms): 236 s on 8 vCPUs (AMD EPYC).", "HSE06 relaxation, with a search for lower states, in our DFT code, 4 runs (54 atoms): 85 to 913 s each on 8 vCPUs (AMD EPYC, Intel Xeon).", "HSE06 band edges of the host in our DFT code (2 atoms): 5 s on 16 vCPUs (AMD EPYC).", "DD-RSH-CAM single point, with a search for lower states, in our DFT code (54 atoms): 211 s on 8 vCPUs (AMD EPYC).", "DD-RSH-CAM relaxation, with a search for lower states, in our DFT code, 4 runs (54 atoms): 161 to 2,544 s each on 8 vCPUs (AMD EPYC, Intel Xeon).", "DD-RSH-CAM band edges of the host in our DFT code (2 atoms): 6 s on 16 vCPUs (AMD EPYC).", "HSE06 single point of a reference in our DFT code, 2 runs (1 atoms): 14 to 15 s each on 8 vCPUs (AMD EPYC).", "r²SCAN+rVV10 single point, with a search for lower states, in our DFT code, 2 runs (54 atoms): 26 to 29 s each on 8 vCPUs (AMD EPYC).", "r²SCAN+rVV10 single point of a reference in our DFT code, 2 runs (1 atoms): 2 to 8 s each on 8 vCPUs (AMD EPYC, Intel Xeon)."]}